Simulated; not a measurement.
{"what": "The passage of one Fe atom through monolayer 1H-NbS₂ with no defect.", "series": ["Metals through monolayer 1H-NbS₂ with no defect (the metal changes)", "Fe through openings in monolayer 1H-NbS₂ (the opening changes)", "Fe through sheets with no defect (the sheet changes)"], "method": "Plane-wave PAW DFT in our DFT code, with a smooth cutoff about 510 eV, Gaussian smearing of 0.1 eV, a dipole correction and a search for lower electronic states at each minimum and top. Structures, and every value that names no other method, are from rev-vdW-DF2 on a shifted 2×2 k-mesh, at its own lattice constant. The values of r²SCAN+rVV10, RPBE are single points at those structures, and not their own minima or saddles. RPBE has no dispersion. In our tests r²SCAN+rVV10 made cells of this sheet magnetic with no guest, which is probably false and makes that method's values noisy. Each value under energies includes the change that rev-vdW-DF2 gave on a shifted 4×4 k-mesh. The periodic cell is neutral, with one guest, and the sheet free-standing, with no substrate, metal film or field. Energies are static, with no zero-point or thermal terms, and with collinear spin and no spin–orbit coupling.", "search": "The learned potential PET-MAD-S 1.6 proposed the structures: it dropped the atom on up to ten spots of each face (or of one, where they're alike) and put it at 16 random places in the sheet, all within 2.5 Å of the cell's middle, and relaxed 15 ways through, of which 3 had their minima relaxed in DFT. The minima and tops given here were then relaxed in rev-vdW-DF2, with every atom free and the cell fixed, the tops by a climbing elastic band. The atom was also dropped on any of the usual sites that those lacked in rev-vdW-DF2 itself. The path is the lowest over all those hops, which may be joined through copies by symmetry. Hops that looked far lower than the highest weren't climbed. No path was tried on which the atom stays behind in place of one of the sheet's, so a lower route may exist.", "lab_check": "The barriers are unchecked, as we found no measured one for a metal's passage through a known opening. Against related measurements, mostly on supported sheets or bulk crystals, r²SCAN+rVV10 missed two of our marks. Taking a top under the free atom's energy plus 0.3 eV as passable, it gave 4 of 5 reported outcomes (3 of them inferred with DFT's help), but not the only one that was blocked, Au at bilayer silica. For K on graphene it gave a binding 46% (0.46 eV) stronger, and a height just over 7% lower, than those on graphite, against marks of 25% and 7%. It met our marks on 6 bond lengths in graphene's holes (1.2% off on average; 4 are EXAFS fits of N-doped carbon powders) and on adatoms' sites and magnetism (5 of 6 right, but not Co's site).", "known_errors": "The search can miss a lower path or minimum. A second one, with other random starts and twice the effort, moved 5 of 58 random cases' barriers by over 0.1 eV: one down by 0.4 eV (53%), and four up by 8 to 14%. Another learned potential led DFT to a barrier over 0.1 eV lower in 2 of 27 (by 4 to 5%), and to such a deeper minimum in 1 of 28 (by 7% of its binding). Cells about twice as large moved 10 barriers by 0.05 eV on average (1.5% of their mean, but 45% of the smallest), and their binding energies by up to 7%, though the cases that depend most on the k-mesh weren't among them. In 4 cases VASP, on the same structures, differed by up to 0.02 eV in the barrier (at most 8%) and up to 0.13 eV in the binding energy (29% of that one).", "definitions": "A minimum counts if the guest has pulled none of the sheet's atoms from its place, or else only where no other was found. A landing is the lowest such one that an atom dropped from that side relaxed into, which can lie within the sheet, or at which the proposed paths stopped at over 2.1 Å from the middle on that side, if the way from there has the same top. A barrier is the path's top over that landing, so it leaves out the energy to get away again afterwards. The binding energy is the free atom's and the empty sheet's, less that of the deepest minimum that counts, which needn't lie on the path. A height is over the sheet's middle plane, as that lies about the atom. The solid metal is bcc Fe.", "empty_sheet": {"cell": "Nb16S32", "unstrained_lattice_constant_A": 3.332, "faces_are_alike": true, "widest_straight_channel_radius_to_the_nuclei_A": 1.91, "cell_moment_muB": {"rev-vdW-DF2": 0.0, "r²SCAN+rVV10": 0.0, "RPBE": 0.03}, "work_function_of_the_upper_face_eV": 6.26}, "free_atom_moment_muB": {"rev-vdW-DF2": 4.0, "r²SCAN+rVV10": 4.0, "RPBE": 4.0}, "outcome": "In rev-vdW-DF2 the cell's moment is 5 μB at the upper landing and 1 at the top, so the barrier assumes that the spin changes freely on the way.", "energies": {"barrier_from_above_eV": {"rev-vdW-DF2": 2.32, "r²SCAN+rVV10": 2.98, "RPBE": 2.58}, "binding_energy_eV": {"rev-vdW-DF2": 4.71, "r²SCAN+rVV10": 4.32, "RPBE": 3.93}, "top_over_the_free_atom_eV": {"rev-vdW-DF2": -2.39, "r²SCAN+rVV10": -1.33, "RPBE": -1.35}, "deepest_minimum_over_the_solid_metal_eV": {"rev-vdW-DF2": 0.32}, "top_over_the_solid_metal_eV": {"rev-vdW-DF2": 2.64}}, "agreement": {"barrier_from_above": "The 3 functionals span 0.66 eV (28% of rev-vdW-DF2's value), and agree on the sign.", "binding_energy": "The 3 functionals span 0.78 eV (17% of rev-vdW-DF2's value), and agree on the sign.", "top_over_the_free_atom": "The 3 functionals span 1.06 eV (44% of rev-vdW-DF2's value), and agree on the sign."}, "rates": {"about": "log₁₀ of the passages a second of an atom at the upper landing, by Arrhenius's law with an assumed, and not calculated, attempt frequency of 10¹³ per second. It leaves out getting away on the far side, and the atom's leaving by easier ways.", "at_100_C": {"rev-vdW-DF2": -18.3, "r²SCAN+rVV10": -27.2, "RPBE": -21.8, "spread_in_decades": 8.9}, "at_400_C": {"rev-vdW-DF2": -4.4, "r²SCAN+rVV10": -9.3, "RPBE": -6.3, "spread_in_decades": 4.9}}, "landing_from_above": {"height_A": 2.05, "nearest_neighbours_A": {"S": [2.15, 2.15, 2.15], "Nb": [2.84, 2.84, 2.85]}, "guest_hirshfeld_moment_muB": 2.81, "guest_bader_charge_e": 0.68, "largest_move_of_a_sheet_atom_A": 0.21, "cell_moment_muB": {"rev-vdW-DF2": 4.82, "r²SCAN+rVV10": 6.06, "RPBE": 5.45}, "work_function_of_the_upper_face_eV": 5.85}, "top_of_the_path": {"height_A": 0.58, "nearest_neighbours_A": {"S": [2.19, 2.25, 2.25, 2.3], "Nb": [2.34, 2.48, 2.6]}, "guest_hirshfeld_moment_muB": 1.13, "guest_bader_charge_e": 0.41, "sheet_bonds_opened": ["Nb–S from 2.48 to 3.90 Å"], "largest_move_of_a_sheet_atom_A": 0.92, "cell_moment_muB": {"rev-vdW-DF2": 1.43, "r²SCAN+rVV10": 2.45, "RPBE": 1.86}, "work_function_of_the_upper_face_eV": 6.07, "energy_of_bending_the_sheet_alone_eV": 3.21}, "path": {"about": "From above to below, in rev-vdW-DF2, without the finer mesh. Energies count from the landing from above, and the images' include the smearing's entropy.", "steps": [{"minimum_eV": 0.0, "height_A": 2.05, "nearest_neighbours_A": {"S": [2.15, 2.15, 2.15], "Nb": [2.84, 2.84, 2.85]}}, {"hop": "climbed", "top_eV": 2.35, "images_height_A": [2.05, 1.64, 1.6, 1.97, 1.46, 0.58, 0.3, -0.0], "images_eV": [0.0, 0.95, 1.09, 0.15, 1.24, 2.34, 2.29, 1.46], "images_cell_moment_muB": [4.8, 2.0, 1.7, 4.7, 3.1, 1.4, 0.0, 0.0], "its_dips_relaxed": [{"minimum_eV": 0.0, "height_A": 2.05, "nearest_neighbours_A": {"S": [2.15, 2.15, 2.15], "Nb": [2.84, 2.84, 2.85]}}]}, {"minimum_eV": 1.47, "height_A": -0.0, "nearest_neighbours_A": {"S": [2.33, 2.33, 2.33, 2.33, 2.33, 2.33], "Nb": [2.38, 2.39, 2.39]}}, {"hop": "climbed", "top_eV": 2.35, "images_height_A": [-0.0, -0.3, -0.58, -1.18, -1.15, -1.74, -1.89, -1.84, -2.05], "images_eV": [1.46, 2.29, 2.34, 1.34, 0.98, 0.93, 0.93, 0.62, 0.0], "images_cell_moment_muB": [0.0, 0.0, 1.4, 2.2, 2.3, 2.0, 2.5, 3.8, 4.8]}, {"minimum_eV": 0.0, "height_A": -2.05, "nearest_neighbours_A": {"S": [2.15, 2.15, 2.15], "Nb": [2.84, 2.84, 2.85]}}]}, "structures": {"about": "Cartesian positions in Å, from rev-vdW-DF2, of the guest and of 24 of the sheet's atoms about its way.", "cell": [[13.329, 0.0, 0.0], [-6.664, 11.543, 0.0], [0.0, 0.0, 17.0]], "empty": ["Nb 0.02 1.92 0.00", "S 1.66 0.96 1.58", "S 1.66 0.96 -1.58", "S -0.01 3.85 1.56", "S -0.01 3.85 -1.56", "Nb 1.66 -0.95 0.00", "S 3.32 -1.92 1.56", "S 3.32 -1.92 -1.56", "Nb 3.31 1.93 0.00", "S 4.99 0.97 1.55", "S 4.99 0.97 -1.55", "Nb 1.68 4.79 0.00", "S 3.33 3.85 1.57", "S 3.33 3.85 -1.57", "Nb 5.02 -0.99 0.00", "S -3.34 -1.92 1.56", "S -3.34 -1.92 -1.56", "Nb -3.35 1.93 0.00", "S -1.67 0.96 1.55", "S -1.67 0.96 -1.55", "Nb -0.02 -3.84 0.00", "Nb -1.66 -0.98 0.00", "S 0.00 -1.92 1.57", "S 0.00 -1.92 -1.57"], "landing_from_above": ["Fe 0.00 0.00 2.12", "Nb 0.00 1.97 0.07", "S 1.82 1.05 1.67", "S 1.64 0.95 -1.48", "S 0.00 3.89 1.60", "S 0.00 3.83 -1.56", "Nb 1.71 -0.99 0.07", "S 3.37 -1.94 1.60", "S 3.32 -1.92 -1.56", "Nb 3.39 1.95 -0.03", "S 5.04 0.98 1.54", "S 4.99 0.95 -1.60", "Nb 1.67 4.79 -0.01", "S 3.36 3.88 1.53", "S 3.32 3.85 -1.60", "Nb 4.98 -0.95 -0.01", "S -3.37 -1.94 1.60", "S -3.32 -1.91 -1.56", "Nb -3.38 1.95 -0.03", "S -1.82 1.05 1.67", "S -1.65 0.95 -1.48", "Nb 0.01 -3.91 -0.02", "Nb -1.70 -0.98 0.07", "S 0.00 -2.10 1.67", "S 0.00 -1.90 -1.48"], "top_of_the_path": ["Fe 0.33 0.18 0.60", "Nb -0.04 2.47 0.30", "S 1.62 1.37 1.92", "S 1.62 0.92 -1.09", "S -0.07 4.25 1.81", "S 0.04 3.98 -1.52", "Nb 1.60 -1.47 -0.75", "S 3.17 -1.89 1.20", "S 3.60 -2.02 -1.91", "Nb 3.38 2.02 0.27", "S 5.02 0.87 1.64", "S 4.93 1.03 -1.47", "Nb 1.74 4.91 0.11", "S 3.36 3.98 1.73", "S 3.29 3.79 -1.44", "Nb 5.02 -0.98 -0.09", "S -3.33 -1.98 1.57", "S -3.42 -1.98 -1.63", "Nb -3.24 1.94 0.13", "S -1.57 0.85 1.70", "S -1.45 0.94 -1.31", "Nb -0.05 -3.98 -0.16", "Nb -1.79 -1.16 -0.08", "S 0.13 -1.95 1.29", "S -0.27 -2.21 -1.94"]}, "run_times": ["relaxation with rev-vdW-DF2 in our DFT code (3 atoms): 11 s on 8 vCPUs (AMD EPYC).", "starting structures, relaxed by the learned potential PET-MAD-S 1.6 (48 atoms): 43 s on 4 vCPUs (AMD EPYC).", "rev-vdW-DF2 relaxations in our DFT code, with searches for lower electronic states, 10 runs (48 to 49 atoms): 61 to 948 s each on 16 vCPUs (AMD EPYC, AMD EPYC 9755, Intel Xeon).", "a search for resting places and paths, by the learned potential PET-MAD-S 1.6 (49 atoms): 1,053 s on 8 vCPUs (AMD EPYC).", "rev-vdW-DF2 climbing elastic band in our DFT code, with a search for lower electronic states at its top, 6 runs (49 atoms): 1,196 to 4,021 s each on 16 vCPUs (AMD EPYC, Intel Xeon).", "single points in our DFT code, with searches for lower electronic states, by rev-vdW-DF2, r²SCAN+rVV10, RPBE, 4 runs (1 to 49 atoms): 550 to 1,402 s each on 16 vCPUs (AMD EPYC, Intel Xeon).", "single points in our DFT code, with searches for lower electronic states, by rev-vdW-DF2 (48 atoms): 299 s on 16 vCPUs (AMD EPYC 9755).", "rev-vdW-DF2 relaxation of the solid metal in our DFT code (1 atoms): 16 s on 8 vCPUs (Intel Xeon)."]}